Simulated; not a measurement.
{"step": "CHCN* → CHC* + N*", "face": "θ-CuAl₂(101)", "about": "Part of a network of reactions for the thermal atomic layer deposition of CuAl2 on itself. The slab was cut from the crystal at rev-vdW-DF2's lattice (a = 6.044, c = 4.870 Å), and is 6.3 Å thick, with its lowest 42% of atoms held and Al and Cu outermost. In rev-vdW-DF2 its surface energy is 20% above that of the lowest face that was tried, (001), at chemical potentials midway between those of the film's equilibria with its two neighbouring solids. In rev-vdW-DF2's tests of this slab with Cl, CO and an adatom, a finer k-mesh than the energies' moved an energy of adsorption by up to 0.03 eV (2.5%), a wider cell (where the site was the same) by 0.01 eV (1.1%), and more held layers by 0.11 eV (10.4%), where the percentages are of those energies' mean size. By rev-vdW-DF2's static energies this ending would take up more Al even at the film's Al-poor limit, so a lone fragment here binds to a face that would probably be partly covered. The film is taken to be this form of the crystal, though it may grow in another, or be amorphous.", "method": "Plane-wave PAW DFT in our DFT code. rev-vdW-DF2 made the structures and vibrations, from starts that learned potentials proposed, and r²SCAN+rVV10, optB88-vdW and RPBE are single points on those structures. optB88-vdW is close kin to rev-vdW-DF2, so their agreement shows little, and RPBE has no dispersion, so it binds large fragments too weakly. A star marks what is adsorbed. Each fragment is alone in its cell on a clean face, where a film that grows is crowded and rough. Energies are electronic, with no zero-point energy unless they say so. The slab is Al48Cu24, with its lowest 30 atoms held, in a cell of 1.41 nm² by 22.5 Å, with a dipole correction. Its k-mesh is 2×2 shifted for structures and 3×3 shifted for energies, which are extrapolated from a Gaussian smearing of 0.2 eV. Each energy had a search for lower electronic states. rev-vdW-DF2's also tested for a magnet, and the other methods have spin only where it found one. Wavenumbers are with the slab held still, so by the reduced mass the stretch of a bond to one of its atoms is too low, by up to about half where that atom is much the lighter. Reactants and products are each at their lowest found, and apart, from runs that aren't among those timed here. Atoms count as bonded within 1.22 times the sum of their covalent radii plus 0.1 Å, and hollows of different stacking aren't told apart.", "search": "The learned potential PET-MAD began 18 scans and 40 guesses with the bonds half made, and refined the lowest, which it also tried at 24 other places. Another learned potential climbed from 32 copies of the lowest tops. DFT tried 3 of the lowest paths, and a lower one may exist. Moves between sites and conformers are taken to be faster than the step. One calculator jumped between all these structures, which is the likely cause of any warning on its trajectory's energy.", "known_errors": ["Against 15 barriers of small molecules on Ru, Rh, Ir and NiAl, derived from measurements (three are those of functionals that match molecular beams, one of them RPBE), the mean absolute error was 0.41 eV (46% of the mean size) in rev-vdW-DF2, 0.50 (55%) in r²SCAN+rVV10, 0.35 (39%) in optB88-vdW and 0.16 (18%) in RPBE. On average rev-vdW-DF2 put the 7 from the gas 0.56 eV (77%) too low, the 5 splittings on the surface 0.29 eV (31%) too low and the 3 recombinations 0.28 eV (22%) too high. In rev-vdW-DF2, 29 differences between them of over 0.2 eV (0.87 on average) were 58% off, and 86% had the right sign. So rev-vdW-DF2 missed our pass mark (0.2 eV and 25%, with differences under 50% off and 85% right in sign). RPBE met it. Trends between faces are barely tested. No measured case had a halogen, a precursor or a large ligand, or was on Mo or a silicide.", "A random 162 steps were searched again on PET-MAD alone, about three times as hard and from another seed. In rev-vdW-DF2 its top was over 0.1 eV lower (about 14% of a typical barrier) in 24, and that much higher in 11. Only 10 of the lower ones were converged saddles that lead to the products, and those were at most 0.5 eV lower.", "As a test of the program alone, VASP made r²SCAN+rVV10 single points on the same structures for 1099 steps of smaller fragments without spin. Its barriers differed from our DFT code's by a mean 0.004 eV (0.6% of their mean size), and by at most 0.03."], "outcome": "The top is a saddle that was converged on DFT's forces, with a negative curvature along its mode. DFT relaxations from its two sides gave the structures before and after it. Those could stop at 0.05 eV/Å, so either may be a shelf and no true minimum.", "top_above_the_reactants_eV": {"rev-vdW-DF2": 1.18, "r²SCAN+rVV10": 1.3, "optB88-vdW": 1.09, "RPBE": 1.61, "range": "0.52 eV, 40% of their mean size (0.21 eV without RPBE)"}, "reaction_energy_eV": {"rev-vdW-DF2": -0.03, "r²SCAN+rVV10": -0.02, "optB88-vdW": -0.16, "RPBE": 0.52, "range": "0.68 eV, 373% of their mean size (0.14 eV without RPBE)", "signs": "differ, but only by RPBE's"}, "rates": {"about": "By transition-state theory, at kT/h over the highest in free energy of the top and the two sides, with no tunnelling, diffusion or count of equivalent paths. Where two fragments meet, a constant is per site, and is to be multiplied by both coverages. The adsorbate's atoms vibrate harmonically on a rigid slab, with imaginary modes and those under 50 cm⁻¹ raised to that, which understates the entropy of what is loosely bound.", "°C": [200, 300, 400], "forward": {"rev-vdW-DF2_zero_point_change_to_the_top_eV": -0.09, "rev-vdW-DF2_prefactor_over_the_top_at_300_°C_per_s": "3.5e+12", "log10_rate_constant_per_s": {"rev-vdW-DF2": [0.8, 2.9, 4.4], "r²SCAN+rVV10": [-0.5, 1.8, 3.5], "optB88-vdW": [1.8, 3.7, 5.1], "RPBE": [-3.7, -0.9, 1.2], "range": [5.5, 4.6, 3.9], "range_without_RPBE": [2.3, 1.9, 1.6]}}, "backward": {"rev-vdW-DF2_zero_point_change_to_the_top_eV": -0.03, "rev-vdW-DF2_prefactor_over_the_top_at_300_°C_per_s": "1.1e+13", "log10_rate_constant_per_s": {"rev-vdW-DF2": [0.3, 2.6, 4.2], "r²SCAN+rVV10": [-0.9, 1.6, 3.3], "optB88-vdW": [0.0, 2.3, 4.0], "RPBE": [1.6, 3.7, 5.1], "range": [2.5, 2.1, 1.8], "range_without_RPBE": [1.2, 1.0, 0.9]}}}, "in_rev-vdW-DF2": {"apart": {"CHCN*": "C to 1 Al and 1 Cu; N to 1 Al", "CHC*": "C to 3 Al; C to 2 Al and 1 Cu", "N*": "N to 4 Al"}, "along_the_path": {"before": {"eV_against_the_top_on_the_structures_mesh": -0.61, "parting_C3–N4_Å": 1.44, "bonded": "C to 1 Al and 1 Cu (×2); N to 3 Al"}, "top": {"eV_against_the_top_on_the_structures_mesh": 0.0, "parting_C3–N4_Å": 2.03, "bonded": "C to 1 Al and 1 Cu; C to 2 Al and 1 Cu; N to 4 Al"}, "after": {"eV_against_the_top_on_the_structures_mesh": -0.68, "parting_C3–N4_Å": 2.98, "bonded": "C to 1 Al and 1 Cu (×2); N to 4 Al"}}, "at_the_top": {"bonds_to_the_slab_Å": {"C1–Al(s)": [1.99], "C1–Cu(s)": [2.2], "C3–Al(s)": [2.1, 2.53], "C3–Cu(s)": [2.11], "N4–Al(s)": [1.89, 1.93, 1.97, 2.03]}, "own_bonds_Å": {"C1–H2": 1.09, "C1–C3": 1.36}, "bader_charge_e": -3.54, "bader_charges_e": {"C1": -0.69, "H2": 0.09, "C3": -0.71, "N4": -2.23}, "work_function_eV": {"clean": 4.6, "with_it": 4.49}, "d_band_centre_of_the_bonded_atoms_when_clean_eV": -3.3, "largest_move_of_a_slab_atom_Å": 0.79, "wavenumbers_cm-1": "355i 223 284 369 380 464 534 591 673 918 1300 3081", "structure_Å": "C1 0.00 0.00 1.44; H2 0.64 -0.05 2.32; C3 -0.54 -1.09 0.83; N4 -1.92 -0.18 -0.36; Cu(s) 1.18 -0.62 -0.31; Al(s) -0.70 1.35 0.15; Al(s) -0.18 -2.85 -0.24; Al(s) -1.04 -0.61 -1.97; Al(s) -3.39 1.08 -0.42; Al(s) -2.98 -1.82 -0.04"}}, "notes_on_the_results": {"doubts": ["N* moves an atom of the slab by 0.82 Å, so it doesn't simply lie on the face as that was cut.", "The top moves an atom of the slab by 0.79 Å, so it doesn't simply lie on the face as that was cut."]}, "run_times": ["a search for a fragment's poses with the learned potential PET-MAD (76 atoms): 838 s on 16 vCPUs (Intel Xeon).", "a search for a step's saddles with the learned potential PET-MAD (76 atoms): 729 s on 16 vCPUs (AMD EPYC).", "rev-vdW-DF2 search for a saddle and its ends in our DFT code, with the learned potential PET-MAD choosing the steps, 2 runs (76 atoms): 316 to 558 s each on 16 vCPUs (Intel Xeon).", "rev-vdW-DF2 relaxation of a slab in our DFT code (72 atoms): 53 s on 16 vCPUs (Intel Xeon).", "rev-vdW-DF2 single point on a slab in our DFT code, with a search for lower electronic states, 3 runs (72 to 76 atoms): 18 to 276 s each on 16 vCPUs (AMD EPYC, Intel Xeon).", "r²SCAN+rVV10 single point on a slab in our DFT code, with a search for lower electronic states, 2 runs (72 to 76 atoms): 152 to 251 s each on 16 vCPUs (Intel Xeon).", "optB88-vdW single point on a slab in our DFT code, with a search for lower electronic states, 2 runs (72 to 76 atoms): 28 to 48 s each on 16 vCPUs (AMD EPYC).", "RPBE single point on a slab in our DFT code, with a search for lower electronic states, 2 runs (72 to 76 atoms): 21 to 36 s each on 16 vCPUs (AMD EPYC).", "searches for saddles and their ends with a learned potential, and not DFT (76 atoms): 19 s on one shared H100.", "rev-vdW-DF2 force constants of an adsorbate by finite differences in our DFT code (76 atoms): 390 s on 16 vCPUs (Intel Xeon)."]}